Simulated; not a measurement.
{"formula": "VPd4Au", "space_group": "Pmmm", "property": "magnetocrystalline anisotropy and orbital moments", "method": {"name": "r²SCAN with spin–orbit coupling, in the projected form, by second variation, summed by tetrahedra", "program": "dft", "known_error": "On 20 ferromagnetic metals in our tests, given their measured structures and orders, it had the measured easy direction for 16 and the anisotropy constant within a factor of two for 10, but another order can reverse its sign. r²SCAN has no unique form for spins that can tilt. On 60 random magnets with small cells, in the DFT code but with smearing, older PAW data and coarser k-meshes, the spin–orbit part in its multicollinear form, which we trust less, differed from the projected form's by a median of 21%, and had the other sign for 6. In the projected form, second variation came within 10% of self-consistent runs for 56 of the 58 of those that had both."}, "notes": ["With so heavy an element, second variation can be a third off a self-consistent result.", "The anisotropy is for 0 K, and includes the dipolar energy. We haven't tested the orbital moments against measurements.", "An element's sites are numbered as they come in the structure.", "The remaining notes are on the crystal's structure and ground state.", "r²SCAN can give a metal moments that are too large, or that the real one lacks, and can choose the wrong order."], "structure": {"cell": {"a": 2.788, "b": 3.911, "c": 8.299}, "sites": [["V", "1a", 0, 0, 0], ["Pd", "2q", 0, 0, 0.3215], ["Pd", "2t", 0.5, 0.5, 0.1584], ["Au", "1h", 0.5, 0.5, 0.5]], "relaxed_in": "r²SCAN", "starting_structure": "a calculated one from the Alexandria database"}, "values": {"anisotropy_constant_MJ_per_m3": 0.28, "anisotropy_energy_meV_per_magnetic_atom": 0.16, "easy_axis": "c", "hard_axis": "b", "direction_is_clear_of_the_k_point_error": true, "orbital_moments_μB": {"spins along c": {"V": 0.011, "Pd1": 0.004}, "spins along a": {"V": 0.018, "Pd1": 0.015}}}, "ground_state": {"method": "r²SCAN", "program": "dft", "energy_above_hull_meV_per_atom": 15, "magnetic_order": "antiferromagnetic"}, "notes_on_the_results": {"notes": ["In the calculated order, spins are opposed in all of the V–V pairs at 2.79 Å and in all at 3.91 Å. The real crystal's pattern can be another.", "Spin–orbit coupling is added to the collinear state by second variation. In r²SCAN the spin moments within atomic spheres are V ±1.52, Pd1 ±0.06 μB.", "The easiest direction is c. Spins along a cost 0.160 meV per magnetic atom more, and along b, the hardest, 0.351. The barrier between the first two is K = 0.284 MJ/m³, to within about 0.030 from the k-points and how they are summed.", "In meV per magnetic atom, the energy along a less that along c is made of +0.168 from spin–orbit coupling in second variation with smearing, −0.025 from removing the smearing and +0.017 from the dipolar fields between the atoms (without a sample's shape). Half the change in each element's spin–orbit energy is V +0.017, Pd +0.022, Au +0.113. That splits what two elements cause together equally between them, and would add up to the first part if second order were exact.", "Orbital moments are means over a site's atoms, projected on orthogonalised (Löwdin) atomic orbitals, in second variation, and positive where parallel to the atom's spin.", "The dipolar part is summed over the spin density of the run without spin–orbit coupling. It leaves out each atom's field on itself, taking an atom to be all the points that lie nearest to it.", "In its projected form, r²SCAN sees the spin density only along the direction that is being tested, so a tilt of the spins away from that direction has no exchange field.", "The finest k-mesh has 2,048 points. The directions' energies are summed on it by tetrahedra, which have no smearing but converge more slowly with the k-mesh. The density, the spin and orbital moments and the elements' shares have a Gaussian smearing of 0.1 eV. The PAW data and the cutoff, of 462 eV, are the defaults of the DFT code."]}, "run_times": {"this_property": ["r²SCAN single point (12 atoms, 256 k-points, spin-polarised): 17 s on 8 vCPUs (Intel Xeon).", "NumPy and SciPy, dipolar sum over the spin density: 4 s on 8 vCPUs (Intel Xeon).", "r²SCAN single point with force-theorem magnetic anisotropy, continued from the converged state (12 atoms, 256 k-points, 2,048-point k-mesh for the non-self-consistent bands, spin-polarised): 2.5 min on 8 vCPUs (Intel Xeon).", "Together these used 23 vCPU-minutes."]}}